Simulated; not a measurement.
{"material": "amorphous SiO₂/largely crystalline HfO₂ with an oxide layer of 75% Al and 25% Sn", "family": "dipole layers between amorphous silica and largely crystalline hafnia", "design": {"dopant": "Sn", "codopant": "Al", "share": 75}, "added_cations_1e14_per_cm2": {"Al": 5.44, "Sn": 1.81}, "method": "Learned potentials made this structure. NEP89 quenched the two films, and PET-MAD relaxed them, and then, with every mass set to 25 u, melted the middle of the stack at 5000 K, held it at 3200 K for 4.5 ps, cooled it to 1400 K in 9 ps and then to 100 K, and relaxed it. r²SCAN at 500 eV (PAW, Γ point, dipole correction) then relaxed it for up to 12 steps, towards 0.12 eV/Å. Atoms tagged 0 stayed where the potentials put them, and those tagged 2 moved as one body. The undoped stacks' and crystalline oxides' values were calculated beforehand in the DFT code, with the same PAW files. A threshold shift is the vacuum step of a blank, which is the same stack with a layer of HfO₂, less this stack's.", "check_against_measurements": "This method missed its check: for six elements, differences between mean shifts were 0.32 V off, where 0.25 was allowed and predicting no change gives 0.44. That supports a large change's direction, and not its size. The other quantities are unchecked. Measured with Al alone, in other stacks: +40 mV for each 10¹⁴/cm² (Suarez-Segovia et al., IEEE Electron Device Letters), and +0.12 V for 0.56 nm of its oxide (Zheng et al., IEEE Transactions on Electron Devices, 2022). No measured shift was compared for Sn.", "limits": "There is no silicon channel, gate metal or fixed charge, and the layer was put at the interface by hand. The potentials have no explicit long-range electrostatics. PET-MAD's energies favour large dipoles more than r²SCAN's do, so it probably exaggerates differences between layers. The slab's free faces can set its gap. The melt's height is fixed by an assumed volume for each oxide, which the added thickness mostly repeats.", "note": "This is one small glass. Its step scatters from glass to glass by 0.6 to 1.2 V, depending on the layer, so only the mean of many is a prediction. A state's shares are as the DFT code divides it among the atoms, and another division would give other shares.", "zero_of_the_shifts": "The blank only adds HfO₂ to HfO₂, which should shift nothing, yet its vacuum step lies 0.26 ± 0.05 V from that of the stack with no layer, for an unknown cause. So the zero of these shifts is unsure by about that much, and those from the blank were mostly more negative than the measured ones. This layer's mean shift is negative from the blank and positive from the stack with no layer, so the calculation doesn't show which way it moves a threshold.", "threshold_shift_of_all_cells_V": {"mean": -0.05, "standard_error": 0.076, "cells": 117, "mean_from_the_stack_with_no_layer": 0.253}, "r2SCAN": {"vacuum_step_hafnia_less_silica_eV": -0.812, "slab_gap_eV": 3.58, "highest_filled_state_shares": {"O": 0.96, "Si": 0.0, "Hf": 0.04, "Al": 0.0, "Sn": 0.0}, "lowest_empty_state_shares": {"O": 0.55, "Si": 0.01, "Hf": 0.19, "Al": 0.04, "Sn": 0.22}, "threshold_shift_V": -0.78, "largest_force_left_eV_per_angstrom": 0.118, "dopants": {"Al": {"effective_coordination_number": 3.86, "oxygen_bond_angstrom": 1.76, "share_of_its_oxygens_on_Si": 0.09, "share_of_its_oxygens_on_Hf": 0.86}, "Sn": {"effective_coordination_number": 5.62, "oxygen_bond_angstrom": 2.064, "share_of_its_oxygens_on_Si": 0.0, "share_of_its_oxygens_on_Hf": 0.92}}, "Si_O_Si_bridges": 46, "oxygens_on_one_Si": 4, "O_O_bonds": 0}, "structure_from_the_learned_potentials": {"cell_angstrom": [10.5, 10.5, 29.0], "elements": "O O O Si O O Si O O Si Si Si O O Si Si O Si O Si O Si Si Si O O Si O Si O O O Si Si O O Si O O Si O O Si O O O O O O O O O O Si O Si Si O O Si O O O O O O O O Si O O O O O O O Hf Hf Hf Hf Hf Hf O Hf O Hf O O O O Hf O Hf O O O Hf O O Hf O O O O O O Hf Hf O O O O Hf Hf O O O O O O O O O O Hf O O O O O Hf Hf Hf Hf O Hf O Hf O O O O O Hf O O Al O Al Al Al O O O O Sn Al O O O Sn O O Al O", "tags": "100100001000001110111101111100100010100001000010111100110001100001110101211222212111111212221122221122111111212121212111212221212211222212121221111111111111111111111", "positions_angstrom": [[1.57, 10.031, 12.684], [1.394, 6.51, 7.578], [8.62, 4.161, 5.321], [0.466, 6.404, 11.025], [8.257, 10.079, 8.86], [5.277, 7.773, 5.792], [3.845, 8.242, 6.36], [9.301, 0.424, 6.759], [5.021, 8.359, 10.258], [4.896, 7.31, 9.071], [1.675, 0.043, 8.946], [8.517, 4.153, 8.449], [9.757, 8.275, 7.492], [2.667, 0.768, 7.909], [8.332, 10.199, 10.505], [7.116, 2.402, 11.186], [5.752, 2.247, 12.092], [6.628, 7.547, 6.646], [4.254, 5.982, 9.782], [2.847, 0.146, 11.918], [4.064, 2.158, 10.086], [6.462, 6.679, 13.32], [4.367, 3.67, 6.363], [5.552, 9.016, 11.616], [9.781, 9.654, 11.044], [9.759, 5.599, 11.752], [8.273, 5.097, 11.368], [0.884, 7.696, 11.894], [2.022, 5.938, 6.195], [6.277, 7.185, 8.213], [7.035, 9.525, 11.22], [3.202, 4.806, 6.229], [3.911, 0.792, 6.899], [8.727, 9.536, 7.41], [6.526, 2.658, 9.678], [3.847, 7.892, 7.964], [0.234, 9.128, 12.284], [3.892, 2.138, 5.941], [4.679, 3.568, 7.953], [0.535, 7.675, 8.298], [0.061, 2.708, 6.489], [7.954, 3.598, 11.873], [7.195, 4.681, 5.991], [7.486, 8.92, 6.578], [1.434, 8.998, 8.542], [0.747, 5.16, 5.479], [7.63, 6.847, 14.406], [3.81, 9.864, 6.118], [10.432, 7.007, 9.629], [8.178, 1.212, 11.058], [5.749, 8.076, 12.913], [3.128, 1.746, 12.503], [7.202, 4.192, 7.529], [10.064, 4.243, 6.14], [7.093, 6.043, 11.957], [3.346, 5.62, 11.096], [5.148, 2.332, 8.881], [7.341, 6.294, 5.93], [0.371, 0.977, 8.745], [4.25, 2.65, 11.616], [2.323, 0.15, 10.403], [2.702, 7.331, 5.606], [9.688, 4.899, 7.592], [8.979, 2.593, 8.565], [5.714, 4.137, 5.513], [1.762, 5.463, 10.741], [3.882, 4.203, 11.725], [8.218, 5.009, 9.762], [9.943, 1.676, 7.614], [3.426, 6.711, 12.265], [5.21, 1.019, 7.894], [4.338, 10.033, 12.033], [10.009, 0.876, 23.679], [1.544, 2.696, 15.111], [1.947, 0.816, 17.68], [1.259, 3.269, 21.663], [3.012, 4.686, 22.145], [1.259, 2.024, 23.251], [8.265, 7.268, 23.254], [7.676, 7.575, 16.246], [6.511, 4.688, 22.144], [8.82, 1.754, 19.709], [0.461, 0.032, 15.762], [8.25, 5.469, 19.32], [9.875, 8.991, 13.586], [4.861, 0.18, 19.019], [5.036, 4.59, 17.814], [8.271, 8.518, 21.672], [5.241, 5.804, 14.019], [1.261, 5.797, 21.864], [10.012, 9.933, 22.157], [1.263, 8.518, 21.671], [1.28, 4.07, 19.294], [6.196, 0.975, 17.39], [10.015, 8.565, 23.634], [3.011, 8.567, 23.627], [8.26, 2.022, 23.249], [3.009, 3.319, 23.62], [6.926, 1.693, 19.747], [5.16, 4.584, 15.694], [10.01, 3.318, 23.625], [4.76, 0.548, 21.861], [7.514, 9.043, 17.754], [8.322, 3.504, 18.466], [5.728, 7.143, 16.38], [6.784, 6.938, 19.564], [4.775, 5.721, 19.463], [3.093, 6.624, 14.227], [4.762, 5.801, 21.856], [6.381, 9.76, 20.059], [6.508, 3.318, 23.615], [3.926, 7.136, 18.545], [3.009, 9.935, 22.154], [7.93, 8.552, 19.616], [3.016, 6.124, 23.673], [6.499, 4.524, 19.985], [8.263, 0.545, 21.865], [10.023, 4.724, 20.041], [9.713, 10.232, 19.978], [3.02, 4.778, 19.995], [3.01, 0.878, 23.676], [3.057, 10.186, 20.014], [1.258, 0.546, 21.866], [4.758, 3.274, 21.661], [6.51, 9.936, 22.153], [3.307, 5.391, 15.848], [6.512, 6.124, 23.672], [4.395, 2.052, 18.914], [8.266, 3.269, 21.663], [8.263, 5.798, 21.861], [0.397, 1.877, 16.81], [6.092, 2.846, 18.317], [4.759, 2.024, 23.245], [4.764, 7.271, 23.251], [10.011, 6.123, 23.677], [10.012, 4.684, 22.149], [8.072, 9.73, 15.492], [1.262, 7.27, 23.256], [4.154, 9.592, 17.436], [6.513, 8.566, 23.625], [9.436, 7.264, 19.092], [4.762, 8.523, 21.669], [6.508, 0.878, 23.674], [1.239, 10.437, 19.328], [3.048, 8.071, 15.663], [6.835, 3.525, 16.261], [3.047, 2.028, 14.484], [9.035, 1.096, 17.605], [8.391, 4.091, 16.759], [9.772, 9.339, 15.24], [4.293, 7.863, 17.041], [9.823, 7.884, 16.301], [9.925, 3.65, 16.124], [8.173, 5.786, 17.245], [3.253, 0.382, 14.872], [1.33, 4.67, 15.955], [7.649, 0.13, 16.946], [0.881, 5.764, 17.717], [1.711, 3.397, 17.501], [1.312, 5.843, 14.34], [2.407, 9.903, 16.308], [4.354, 3.106, 14.793], [1.206, 8.855, 18.058], [0.186, 7.405, 17.801], [0.396, 2.088, 19.208]]}, "structure_after_r2SCAN": {"cell_angstrom": [10.5, 10.5, 29.0], "elements": "O O O Si O O Si O O Si Si Si O O Si Si O Si O Si O Si Si Si O O Si O Si O O O Si Si O O Si O O Si O O Si O O O O O O O O O O Si O Si Si O O Si O O O O O O O O Si O O O O O O O Hf Hf Hf Hf Hf Hf O Hf O Hf O O O O Hf O Hf O O O Hf O O Hf O O O O O O Hf Hf O O O O Hf Hf O O O O O O O O O O Hf O O O O O Hf Hf Hf Hf O Hf O Hf O O O O O Hf O O Al O Al Al Al O O O O Sn Al O O O Sn O O Al O", "tags": "100100001000001110111101111100100010100001000010111100110001100001110101211222212111111212221122221122111111212121212111212221212211222212121221111111111111111111111", "positions_angstrom": [[1.608, 10.013, 12.666], [1.394, 6.51, 7.578], [8.62, 4.161, 5.321], [0.503, 6.383, 11.006], [8.257, 10.079, 8.86], [5.277, 7.773, 5.792], [3.845, 8.242, 6.36], [9.301, 0.424, 6.759], [5.037, 8.351, 10.259], [4.896, 7.31, 9.071], [1.675, 0.043, 8.946], [8.517, 4.153, 8.449], [9.757, 8.275, 7.492], [2.667, 0.768, 7.909], [8.354, 10.178, 10.504], [7.135, 2.39, 11.172], [5.778, 2.225, 12.076], [6.628, 7.547, 6.646], [4.278, 5.971, 9.777], [2.885, 0.122, 11.906], [4.072, 2.146, 10.083], [6.552, 6.668, 13.317], [4.367, 3.67, 6.363], [5.586, 8.986, 11.619], [9.81, 9.647, 11.036], [9.81, 5.562, 11.741], [8.317, 5.082, 11.361], [0.936, 7.689, 11.839], [2.022, 5.938, 6.195], [6.277, 7.185, 8.213], [7.073, 9.48, 11.22], [3.202, 4.806, 6.229], [3.911, 0.792, 6.899], [8.727, 9.536, 7.41], [6.534, 2.656, 9.668], [3.847, 7.892, 7.964], [0.279, 9.106, 12.262], [3.892, 2.138, 5.941], [4.679, 3.568, 7.953], [0.535, 7.675, 8.298], [0.061, 2.708, 6.489], [7.986, 3.582, 11.855], [7.195, 4.681, 5.991], [7.486, 8.92, 6.578], [1.434, 8.998, 8.542], [0.747, 5.16, 5.479], [7.745, 6.855, 14.366], [3.81, 9.864, 6.118], [10.438, 6.982, 9.618], [8.185, 1.191, 11.048], [5.785, 8.047, 12.919], [3.18, 1.708, 12.496], [7.202, 4.192, 7.529], [10.064, 4.243, 6.14], [7.155, 6.045, 11.94], [3.38, 5.602, 11.095], [5.148, 2.332, 8.881], [7.341, 6.294, 5.93], [0.371, 0.977, 8.745], [4.276, 2.629, 11.612], [2.345, 0.139, 10.393], [2.702, 7.331, 5.606], [9.688, 4.899, 7.592], [8.979, 2.593, 8.565], [5.714, 4.137, 5.513], [1.799, 5.448, 10.723], [3.904, 4.178, 11.722], [8.23, 5.008, 9.758], [9.943, 1.676, 7.614], [3.482, 6.681, 12.272], [5.21, 1.019, 7.894], [4.377, 10.013, 12.018], [10.214, 0.811, 23.654], [1.708, 2.631, 15.109], [2.103, 0.76, 17.661], [1.465, 3.204, 21.638], [3.218, 4.621, 22.12], [1.465, 1.959, 23.226], [8.471, 7.203, 23.23], [7.827, 7.518, 16.232], [6.717, 4.622, 22.119], [8.998, 1.689, 19.705], [0.626, -0.041, 15.741], [8.454, 5.405, 19.284], [9.949, 8.931, 13.574], [5.058, 0.135, 19.03], [5.2, 4.532, 17.791], [8.476, 8.453, 21.647], [5.37, 5.746, 14.015], [1.467, 5.732, 21.839], [10.218, 9.868, 22.132], [1.468, 8.453, 21.646], [1.472, 3.984, 19.307], [6.362, 0.916, 17.394], [10.221, 8.5, 23.609], [3.216, 8.502, 23.602], [8.466, 1.956, 23.224], [3.214, 3.254, 23.595], [7.11, 1.626, 19.728], [5.308, 4.494, 15.674], [10.215, 3.252, 23.6], [4.966, 0.483, 21.836], [7.672, 8.983, 17.737], [8.51, 3.448, 18.443], [5.883, 7.09, 16.365], [6.988, 6.871, 19.545], [4.971, 5.666, 19.45], [3.236, 6.563, 14.247], [4.968, 5.736, 21.831], [6.592, 9.7, 20.044], [6.714, 3.253, 23.59], [4.122, 7.088, 18.552], [3.214, 9.87, 22.129], [8.128, 8.488, 19.593], [3.221, 6.059, 23.648], [6.693, 4.454, 19.952], [8.468, 0.48, 21.84], [10.219, 4.655, 20.019], [9.896, 10.151, 19.951], [3.21, 4.725, 19.972], [3.216, 0.813, 23.651], [3.246, 10.137, 19.992], [1.464, 0.481, 21.841], [4.964, 3.21, 21.636], [6.716, 9.871, 22.128], [3.455, 5.278, 15.824], [6.718, 6.06, 23.647], [4.576, 2.001, 18.918], [8.472, 3.204, 21.638], [8.469, 5.733, 21.836], [0.55, 1.804, 16.78], [6.263, 2.798, 18.31], [4.965, 1.959, 23.22], [4.969, 7.206, 23.226], [10.217, 6.058, 23.652], [10.218, 4.619, 22.124], [8.221, 9.685, 15.481], [1.468, 7.204, 23.231], [4.328, 9.55, 17.434], [6.719, 8.502, 23.6], [9.624, 7.196, 19.056], [4.967, 8.458, 21.644], [6.714, 0.813, 23.649], [1.421, 10.38, 19.321], [3.206, 7.995, 15.692], [6.995, 3.453, 16.24], [3.197, 1.946, 14.494], [9.197, 1.04, 17.581], [8.55, 4.021, 16.735], [9.912, 9.289, 15.229], [4.474, 7.824, 17.054], [9.979, 7.835, 16.284], [10.082, 3.58, 16.104], [8.332, 5.719, 17.203], [3.375, 0.289, 14.839], [1.47, 4.595, 15.954], [7.808, 0.075, 16.935], [1.038, 5.706, 17.674], [1.852, 3.324, 17.503], [1.458, 5.789, 14.352], [2.575, 9.832, 16.316], [4.527, 3.002, 14.766], [1.386, 8.795, 18.032], [0.364, 7.349, 17.763], [0.573, 1.998, 19.228]]}, "run_times": ["melt and quench of 2 cells with the learned potential PET-MAD, 64 runs (165 atoms): 2,051 to 6,573 s each on 4 vCPUs (AMD EPYC, Intel Xeon).", "r²SCAN relaxation, 127 runs (165 atoms): 98 to 1,062 s each on 16 vCPUs (AMD EPYC, Intel Xeon).", "HSE06 single point, 3 runs (165 atoms): 389 to 684 s each on 16 vCPUs (AMD EPYC)."]}